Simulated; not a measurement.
{"material": "P-6m2 MoC(10-10) on P6₃/mmc NiAs(10-10)", "family": "joints between two conductors", "design": {"substrate": "NiAs", "film": "MoC", "fit": 1}, "method": "One abrupt interface between two stoichiometric slabs in vacuum, at 0 K, with the film strained to the substrate. Indices are on the axes of each space group's standard setting. Each crystal was relaxed beforehand in r²SCAN+rVV10 in VASP. The learned potential PET-MAD ranked its faces and endings, and with D3 chose the arrangement, and but for magnetic metals and some other magnets set the film's thinning and inner displacements and each slab's far face, which DFT holds as they are. r²SCAN+rVV10 in our DFT code (PAW, 480 eV, dipole correction) relaxed up to 6 Å on each side of the interface, and the same atoms of each slab alone, for up to three pairs of endings. The values are those of the pair with the highest work of separation less the cost of its two cuts, which is the potential's less what the bare slabs gain in DFT.", "check_against_measurements": {"summary": "The works were compared with published values for 30 pairs. The 6 pairs of solid elements, whose values rest on estimated surface energies, were 0.27 J/m² off (root mean square), but the 24 of a metal on a carbide, nitride or boride, mostly measured as liquid drops and then raised by 28% (the median by which the solid metals' calculated surface energies exceed their liquids' measured surface tensions), were 1.3 J/m² too high on average, and their differences hardly beat predicting none (1.15 against 1.26 J/m²). The work functions of 41 faces, nearly all of elements, were 0.31 eV off, and 0.11 eV too low on average. Works between other compounds, and the distance, are unchecked. About a fifth of the library was added after this comparison: most of its magnets, ordered alloys and semimetals, every crystal of over 24 atoms, and those with Pr, Nd or a noble gas.", "properties": {"work of separation": {"bar": "missed, with an error in a change of 1.18 J/m², against a bar of 0.45 and 1.44 for predicting no change", "least_change_taken_as_resolved": "1.45 J/m²"}, "contact potential": {"bar": "missed, with an error in a change of 0.41 eV, against a bar of 0.30 and 0.82 for predicting no change", "least_change_taken_as_resolved": "0.45 eV"}}}, "warnings": ["Nothing tests how far the two crystals would react in time, or whether this interface could be grown. Other faces, endings or oxygen contents can give very different values."], "caution": "Some of these results are doubtful; see the notes after them.", "substrate": {"formula": "NiAs", "space_group": "P6_3/mmc", "lattice_lengths_A": [3.593, 3.593, 4.999], "face": "(10-10)", "cells_in_the_ending": 1, "outer_planes_before_relaxing": "As, Ni₂ at 1.0 Å, As at 2.1 Å", "on_the_relaxed_bare_face": "each element's outermost atom lies at a depth of 0.0 Å for As and 1.1 Å for Ni", "bare_work_function_eV": 5.1}, "film": {"formula": "MoC", "space_group": "P-6m2", "lattice_lengths_A": [2.909, 2.909, 2.82], "face": "(10-10)", "cells_in_the_ending": 1, "outer_planes_before_relaxing": "C, Mo at 0.8 Å, C at 2.5 Å", "on_the_relaxed_bare_face": "each element's outermost atom lies at a depth of 0.0 Å for C and 0.6 Å for Mo", "note": "The lattice lengths are the unstrained crystal's, and the bare levels the strained film's.", "bare_work_function_eV": 5.48}, "fit": "9 cells of MoC(10-10) on 4 of NiAs(10-10), with [1-21-9] along [2-42-3], in 71.9 Å² and 154 atoms; the film is strained by +0.5% and −3.1% in the plane and +0.7% along its normal", "values": {"work_of_separation_J_per_m2": 2.32, "shortest_distance_across_A": 1.88, "contact_potential_eV": 0.38}, "standard_errors": {}, "definitions": {"work_of_separation_J_per_m2": "The energy to part the interface into two relaxed slabs, with the film still strained.", "shortest_distance_across_A": "The shortest distance between an atom of the substrate and one of the film.", "contact_potential_eV": "The film's work function less the substrate's, on the bare faces that join."}, "search": ["the learned potential PET-MAD, with D3's dispersion, relaxed 32 placings, and has a work of separation of 2.44 J/m² for this one", "NiAs ends, before relaxing and in one cell of its face, in As, Ni₂ at 1.0 Å, As at 2.1 Å", "MoC ends, before relaxing and in one cell of its face, in C, Mo at 0.8 Å, C at 2.5 Å"], "other_endings": [], "bonding": "shortest distance across 1.88 Å (C–As, the film's atom first); contacts within 1.17 times their covalent radii and 0.7 Å of both atoms' shortest: C–As 5.6 per nm² at 1.88–1.96 Å, C–Ni 7.0 per nm² at 1.89–1.99 Å, Mo–Ni 1.4 per nm² at 2.60 Å", "structure": {"cell_A": [[7.187, 4.999, 0.0], [-7.187, 4.999, 0.0], [0.0, 0.0, 38.4]], "symbols": "As Ni Ni As As Ni Ni As As Ni Ni As As Ni Ni As As Ni Ni As As Ni Ni As As Ni Ni As As Ni Ni As As Ni Ni As As Ni Ni As As Ni Ni As As Ni Ni As As Ni Ni As As Ni Ni As As Ni Ni As As Ni Ni As Mo C Mo C Mo C Mo C Mo C Mo C Mo C Mo C Mo C Mo C Mo C Mo C Mo C Mo C Mo C Mo C Mo C Mo C Mo C Mo C Mo C Mo C Mo C Mo C Mo C Mo C Mo C Mo C Mo C Mo C Mo C Mo C Mo C Mo C Mo C Mo C Mo C Mo C Mo C Mo C Mo C Mo C Mo C Mo C Mo C", "substrate_atoms": 64, "positions_from_the_learned_potential_A": [[-3.59, 6.25, 7.43], [-1.8, 5.04, 8.48], [-1.8, 7.46, 8.48], [-0.0, 8.75, 9.28], [-1.8, 6.25, 10.47], [-0.0, 4.99, 11.44], [0.0, 7.51, 11.44], [5.39, 3.75, 12.47], [-3.59, 6.25, 13.5], [-1.74, 4.99, 14.61], [-1.8, 7.48, 14.49], [0.02, 8.78, 15.42], [-1.63, 6.25, 16.64], [-2.38, 5.59, 18.66], [-3.52, 7.51, 17.44], [-1.75, 8.69, 18.36], [-0.0, 1.25, 7.43], [-5.39, 5.04, 8.48], [1.8, 2.46, 8.48], [3.59, 3.75, 9.28], [-5.39, 6.25, 10.47], [-3.59, 4.99, 11.44], [3.59, 2.51, 11.44], [1.8, 3.75, 12.47], [0.0, 1.25, 13.5], [-5.36, 5.01, 14.58], [1.79, 2.5, 14.41], [3.57, 3.72, 15.5], [-5.32, 6.16, 16.72], [0.04, 0.18, 18.33], [-0.07, 2.42, 17.36], [1.63, 3.6, 18.4], [-0.0, 6.25, 7.43], [1.79, 5.04, 8.48], [1.8, 7.46, 8.48], [-3.6, 3.75, 9.28], [1.8, 6.25, 10.47], [3.59, 4.99, 11.44], [-3.59, 2.51, 11.44], [1.8, 8.75, 12.47], [0.0, 6.25, 13.5], [1.73, 4.98, 14.62], [1.81, 7.49, 14.51], [-3.56, 3.75, 15.41], [1.69, 6.04, 16.75], [0.16, 5.67, 18.68], [0.18, 7.72, 17.38], [-5.13, 4.0, 18.26], [3.59, 6.25, 7.43], [5.39, 5.04, 8.48], [-1.8, 2.46, 8.48], [-0.0, 3.75, 9.28], [5.39, 6.25, 10.47], [-0.0, 9.99, 11.44], [0.0, 2.51, 11.44], [-1.8, 3.75, 12.47], [3.59, 6.25, 13.5], [5.37, 4.98, 14.56], [-1.81, 2.48, 14.42], [-0.02, 3.65, 15.47], [5.31, 6.08, 16.67], [3.47, 5.06, 18.18], [3.43, 7.43, 17.22], [-1.98, 3.32, 18.42], [-5.17, 6.07, 30.97], [0.02, 0.79, 30.24], [0.82, 1.91, 28.52], [-1.18, 1.63, 27.67], [-5.17, 6.07, 25.99], [0.02, 0.79, 25.14], [0.82, 1.9, 23.45], [-1.19, 1.63, 22.6], [-0.39, 2.74, 20.92], [0.02, 0.79, 20.15], [-2.77, 4.41, 30.97], [-4.77, 4.13, 30.24], [-3.97, 5.24, 28.52], [-5.97, 4.96, 27.67], [-2.78, 4.41, 25.99], [-4.77, 4.13, 25.14], [-3.98, 5.24, 23.46], [-5.97, 4.95, 22.6], [-5.17, 6.08, 20.91], [-4.76, 4.12, 20.15], [-0.38, 2.74, 30.97], [-2.38, 2.46, 30.24], [-1.58, 3.58, 28.52], [-3.58, 3.29, 27.67], [-0.38, 2.74, 25.99], [-2.38, 2.46, 25.14], [-1.58, 3.57, 23.46], [-3.59, 3.28, 22.61], [-2.78, 4.43, 20.97], [-2.37, 2.51, 20.16], [0.42, 8.85, 30.97], [-1.58, 8.57, 30.24], [6.41, 4.69, 28.52], [4.41, 4.41, 27.67], [0.42, 8.85, 25.99], [-1.58, 8.57, 25.14], [6.41, 4.69, 23.44], [4.42, 4.41, 22.62], [5.21, 5.53, 20.88], [-1.59, 8.54, 20.24], [2.82, 7.18, 30.97], [0.82, 6.9, 30.24], [1.62, 8.02, 28.52], [-0.38, 7.74, 27.67], [2.81, 7.19, 25.99], [0.82, 6.9, 25.14], [1.62, 8.02, 23.45], [-0.38, 7.75, 22.62], [0.43, 8.86, 20.89], [0.79, 6.86, 20.12], [5.21, 5.52, 30.97], [3.21, 5.24, 30.24], [4.01, 6.35, 28.52], [2.01, 6.07, 27.67], [5.21, 5.52, 25.99], [3.21, 5.24, 25.14], [4.01, 6.35, 23.45], [2.02, 6.08, 22.61], [2.81, 7.16, 20.87], [3.23, 5.23, 20.15], [-1.18, 6.63, 30.97], [-3.17, 6.35, 30.24], [-2.38, 7.46, 28.52], [2.81, 2.18, 27.67], [-1.18, 6.63, 25.99], [-3.17, 6.35, 25.14], [-2.38, 7.47, 23.46], [2.81, 2.18, 22.63], [3.6, 3.3, 20.95], [-3.18, 6.35, 20.2], [1.22, 4.96, 30.97], [-0.78, 4.68, 30.24], [0.02, 5.8, 28.52], [-1.98, 5.52, 27.67], [1.22, 4.96, 25.99], [-0.78, 4.68, 25.14], [0.02, 5.8, 23.46], [-1.98, 5.52, 22.65], [-1.17, 6.62, 20.96], [-0.76, 4.72, 20.17], [3.62, 3.3, 30.97], [1.62, 3.02, 30.24], [2.42, 4.13, 28.52], [0.42, 3.85, 27.67], [3.61, 3.3, 25.99], [1.62, 3.02, 25.14], [2.42, 4.13, 23.46], [0.42, 3.84, 22.63], [1.23, 4.97, 20.95], [1.61, 3.03, 20.22]], "relaxed_positions_A": [[-3.59, 6.25, 7.43], [-1.8, 5.04, 8.48], [-1.8, 7.46, 8.48], [-0.0, 8.75, 9.28], [-1.8, 6.25, 10.47], [-0.0, 4.99, 11.44], [0.0, 7.51, 11.44], [5.39, 3.75, 12.47], [-3.59, 6.25, 13.5], [-1.77, 5.01, 14.6], [-1.79, 7.49, 14.5], [0.02, 8.79, 15.44], [-1.68, 6.27, 16.61], [-2.36, 5.61, 18.65], [-3.56, 7.53, 17.47], [-1.78, 8.71, 18.4], [-0.0, 1.25, 7.43], [-5.39, 5.04, 8.48], [1.8, 2.46, 8.48], [3.59, 3.75, 9.28], [-5.39, 6.25, 10.47], [-3.59, 4.99, 11.44], [3.59, 2.51, 11.44], [1.8, 3.75, 12.47], [0.0, 1.25, 13.5], [-5.36, 5.02, 14.59], [1.77, 2.5, 14.44], [3.57, 3.7, 15.48], [-5.34, 6.15, 16.72], [0.01, 0.22, 18.3], [-0.07, 2.44, 17.32], [1.62, 3.58, 18.4], [-0.0, 6.25, 7.43], [1.79, 5.04, 8.48], [1.8, 7.46, 8.48], [-3.6, 3.75, 9.28], [1.8, 6.25, 10.47], [3.59, 4.99, 11.44], [-3.59, 2.51, 11.44], [1.8, 8.75, 12.47], [0.0, 6.25, 13.5], [1.76, 4.99, 14.61], [1.8, 7.49, 14.51], [-3.57, 3.75, 15.43], [1.69, 6.1, 16.71], [0.2, 5.66, 18.7], [0.11, 7.71, 17.42], [-5.16, 3.94, 18.28], [3.59, 6.25, 7.43], [5.39, 5.04, 8.48], [-1.8, 2.46, 8.48], [-0.0, 3.75, 9.28], [5.39, 6.25, 10.47], [-0.0, 9.99, 11.44], [0.0, 2.51, 11.44], [-1.8, 3.75, 12.47], [3.59, 6.25, 13.5], [5.36, 4.98, 14.54], [-1.8, 2.49, 14.47], [-0.02, 3.72, 15.47], [5.32, 6.08, 16.63], [3.49, 5.1, 18.27], [3.47, 7.43, 17.25], [-1.94, 3.3, 18.44], [-5.15, 6.04, 30.96], [0.04, 0.76, 30.23], [0.84, 1.87, 28.51], [-1.16, 1.59, 27.66], [-5.15, 6.04, 25.98], [0.04, 0.76, 25.13], [0.84, 1.87, 23.44], [-1.16, 1.59, 22.58], [-0.37, 2.71, 20.92], [0.04, 0.75, 20.16], [-2.75, 4.37, 30.96], [-4.75, 4.09, 30.23], [-3.95, 5.21, 28.51], [-5.95, 4.92, 27.66], [-2.76, 4.37, 25.98], [-4.75, 4.09, 25.13], [-3.96, 5.2, 23.45], [-5.95, 4.92, 22.58], [-5.16, 6.03, 20.91], [-4.76, 4.07, 20.16], [-0.36, 2.71, 30.96], [-2.36, 2.42, 30.23], [-1.56, 3.54, 28.51], [-3.56, 3.26, 27.66], [-0.36, 2.71, 25.98], [-2.36, 2.42, 25.13], [-1.56, 3.53, 23.45], [-3.57, 3.25, 22.6], [-2.76, 4.4, 20.97], [-2.33, 2.47, 20.17], [0.44, 8.82, 30.96], [-1.56, 8.54, 30.23], [6.43, 4.65, 28.51], [4.43, 4.37, 27.66], [0.44, 8.82, 25.98], [-1.56, 8.53, 25.13], [6.43, 4.65, 23.44], [4.43, 4.38, 22.6], [5.23, 5.49, 20.9], [-1.59, 8.51, 20.27], [2.84, 7.15, 30.96], [0.84, 6.87, 30.23], [1.64, 7.98, 28.51], [-0.36, 7.7, 27.66], [2.83, 7.15, 25.98], [0.84, 6.87, 25.13], [1.64, 7.98, 23.44], [-0.36, 7.71, 22.62], [0.43, 8.81, 20.91], [0.81, 6.83, 20.17], [5.23, 5.48, 30.96], [3.23, 5.2, 30.23], [4.03, 6.32, 28.51], [2.03, 6.04, 27.66], [5.23, 5.48, 25.98], [3.23, 5.2, 25.13], [4.03, 6.31, 23.44], [2.04, 6.04, 22.61], [2.83, 7.14, 20.89], [3.26, 5.21, 20.19], [-1.16, 6.59, 30.96], [-3.16, 6.31, 30.23], [-2.36, 7.43, 28.51], [2.83, 2.15, 27.66], [-1.16, 6.59, 25.98], [-3.16, 6.31, 25.13], [-2.36, 7.43, 23.46], [2.82, 2.15, 22.6], [3.62, 3.26, 20.95], [-3.17, 6.31, 20.21], [1.24, 4.93, 30.96], [-0.76, 4.65, 30.23], [0.04, 5.76, 28.51], [-1.96, 5.48, 27.66], [1.23, 4.93, 25.98], [-0.76, 4.65, 25.13], [0.04, 5.76, 23.46], [-1.96, 5.48, 22.64], [-1.16, 6.58, 20.98], [-0.73, 4.71, 20.18], [3.63, 3.26, 30.96], [1.63, 2.98, 30.23], [2.43, 4.1, 28.51], [0.43, 3.81, 27.66], [3.63, 3.26, 25.98], [1.63, 2.98, 25.13], [2.44, 4.09, 23.46], [0.44, 3.81, 22.61], [1.24, 4.93, 20.97], [1.63, 2.99, 20.22]], "largest_force_eV_per_A": 0.043}, "notes_on_the_results": {"warnings": ["The joined cell has rearranged, moving an atom of Ni in NiAs by 1.7 Å, and another search could end elsewhere."]}, "run_times": ["structure search with the learned potential PET-MAD and D3 (154 atoms): 401 s on 16 vCPUs (AMD EPYC).", "r²SCAN+rVV10 relaxation of a slab in our DFT code, 3 runs (64 to 154 atoms): 57 to 234 s each on 16 vCPUs (AMD EPYC, Intel Xeon).", "r²SCAN+rVV10 single point of a slab in our DFT code, 3 runs (64 to 154 atoms): 83 to 485 s each on 16 vCPUs (AMD EPYC)."]}